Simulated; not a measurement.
{"series": "Single impacts of N at 25 eV on a monolayer of MoS₂, along the normal", "what_changes": "the aim", "about": "These values are gathered from the members' own records, and the series may have further members that aren't given here. A pair of members is compared in the methods that have both. The methods disagree on it if two put it in opposite orders, each by more than any stated margin, and it's otherwise too close to tell if one is within that margin. Signs are counted likewise. A percentage is null where the mean size is within the margin. Agreement between methods doesn't show that they're right.", "quantities": [{"quantity": "the share of its energy that the projectile takes away, in %", "methods_and_checks": ["Each value is from one trajectory of a neutral atom into a slab at rest, by Born–Oppenheimer dynamics in VASP in the functional that is named. It hasn't been checked against measurements. The periodic cells are small, which can change what leaves and the damage. Such cells were tested against much larger ones with Ar, on a learned potential. Where either cell lost an atom off its top, both lost as many in about 70%. The counts of broken bonds differed by 28% of their mean. Bonds are judged by distance."], "members": [{"member": "a point 0.1 Å from the highest Mo atom", "note": "In r²SCAN: The N is reflected, and keeps 11.50 eV (46.0% of its energy). Nothing else leaves within 654 fs. No bond is left broken or new. Its own record lists a doubt.", "r²SCAN": 46.0}, {"member": "point 1 of an evenly scattered sequence", "note": "In r²SCAN: The N goes right through the slab, and keeps 20.46 eV (81.8% of its energy). Nothing else leaves within 123 fs. No bond is left broken or new. Its own record lists a doubt.", "r²SCAN": 81.8, "PBEsol": 82.2, "RPBE": 77.9}]}, {"quantity": "the greatest kinetic energy of any of the slab's atoms, in eV", "methods_and_checks": ["Each value is from one trajectory of a neutral atom into a slab at rest, by Born–Oppenheimer dynamics in VASP in the functional that is named. It hasn't been checked against measurements."], "members": [{"member": "a point 0.1 Å from the highest Mo atom", "note": "Its own record lists a doubt.", "r²SCAN": 9.32}, {"member": "point 1 of an evenly scattered sequence", "note": "Its own record lists a doubt.", "r²SCAN": 1.15, "PBEsol": 1.57, "RPBE": 2.02}]}, {"quantity": "the potential energy at the step with the greatest force on the projectile, in eV", "methods_and_checks": ["Single points in VASP on structures from one r²SCAN trajectory for each member, counted from the slab at rest and the projectile far away. All the methods share those structures, and what an impact leaves is partly chance, so their agreement doesn't make a jump between members a trend. No such energy has been checked against a measurement."], "members": [{"member": "a point 0.1 Å from the highest Mo atom", "note": "Its own record lists a doubt.", "r²SCAN": 21.06, "r²SCAN+rVV10": 20.96, "PBEsol": 19.66, "RPBE": 21.21}, {"member": "point 1 of an evenly scattered sequence", "note": "Its own record lists a doubt.", "r²SCAN": 3.58, "r²SCAN+rVV10": 3.43, "PBEsol": 2.29, "RPBE": 3.76}], "agreement": {"margin": 0.2, "all methods": {"on_each_member's_sign": {"agree": 2, "disagree": 0}, "on_each_pair's_order": {"agree": 1, "disagree": 0}}, "r²SCAN+rVV10 against r²SCAN": {"on_each_member's_sign": {"agree": 2, "disagree": 0}, "on_each_pair's_order": {"agree": 1, "disagree": 0}, "mean_difference": -0.125, "mean_absolute_difference_as_percent_of_the_mean_size": 1.0, "mean_absolute_difference_in_changes_between_members_as_percent_of_their_mean_size": 0.3}, "PBEsol against r²SCAN": {"on_each_member's_sign": {"agree": 2, "disagree": 0}, "on_each_pair's_order": {"agree": 1, "disagree": 0}, "mean_difference": -1.34, "mean_absolute_difference_as_percent_of_the_mean_size": 10.9, "mean_absolute_difference_in_changes_between_members_as_percent_of_their_mean_size": 0.6}, "RPBE against r²SCAN": {"on_each_member's_sign": {"agree": 2, "disagree": 0}, "on_each_pair's_order": {"agree": 1, "disagree": 0}, "mean_difference": 0.165, "mean_absolute_difference_as_percent_of_the_mean_size": 1.3, "mean_absolute_difference_in_changes_between_members_as_percent_of_their_mean_size": 0.2}}}]}